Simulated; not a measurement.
{"step": "SiBr* → Br* + Si*", "face": "Mo(111)", "about": "Part of a network of reactions for the thermal atomic layer deposition of Mo on itself. The slab was cut from the crystal at rev-vdW-DF2's lattice (a = 3.149 Å), and is 9.7 Å thick, with its lowest 50% of atoms held. In rev-vdW-DF2 its surface energy is 8% above that of the lowest face that was tried, (110). In rev-vdW-DF2's tests of this slab with Cl, CO and an adatom, a finer k-mesh than the energies' moved an energy of adsorption by up to 0.03 eV (1.5%), a wider cell (where the site was the same) by 0.010 eV (0.6%), and more held layers by 0.06 eV (3.7%), where the percentages are of those energies' mean size.", "method": "Plane-wave PAW DFT in our DFT code. rev-vdW-DF2 made the structures and vibrations, from starts that learned potentials proposed, and r²SCAN+rVV10, optB88-vdW and RPBE are single points on those structures. optB88-vdW is close kin to rev-vdW-DF2, so their agreement shows little, and RPBE has no dispersion, so it binds large fragments too weakly. A star marks what is adsorbed. Each fragment is alone in its cell on a clean face, where a film that grows is crowded and rough. Energies are electronic, with no zero-point energy unless they say so. The slab is Mo84, with its lowest 42 atoms held, in a cell of 1.20 nm² by 25 Å, with a dipole correction. Its k-mesh is 2×2 shifted for structures and 3×3 shifted for energies, which are extrapolated from a Gaussian smearing of 0.2 eV. Each energy had a search for lower electronic states. rev-vdW-DF2's also tested for a magnet, and the other methods have spin only where it found one. Wavenumbers are with the slab held still, so by the reduced mass the stretch of a bond to one of its atoms is too low, by up to about half where that atom is much the lighter. Reactants and products are each at their lowest found, and apart, from runs that aren't among those timed here. Atoms count as bonded within 1.22 times the sum of their covalent radii plus 0.1 Å, and hollows of different stacking aren't told apart.", "search": "The learned potential PET-MAD began 18 scans and 40 guesses with the bonds half made, and refined the lowest. DFT tried 1 of the lowest paths, and a lower one may exist. Moves between sites and conformers are taken to be faster than the step. One calculator jumped between all these structures, which is the likely cause of any warning on its trajectory's energy.", "known_errors": ["Against 15 barriers of small molecules on Ru, Rh, Ir and NiAl, derived from measurements (three are those of functionals that match molecular beams, one of them RPBE), the mean absolute error was 0.41 eV (46% of the mean size) in rev-vdW-DF2, 0.50 (55%) in r²SCAN+rVV10, 0.35 (39%) in optB88-vdW and 0.16 (18%) in RPBE. On average rev-vdW-DF2 put the 7 from the gas 0.56 eV (77%) too low, the 5 splittings on the surface 0.29 eV (31%) too low and the 3 recombinations 0.28 eV (22%) too high. In rev-vdW-DF2, 29 differences between them of over 0.2 eV (0.87 on average) were 58% off, and 86% had the right sign. So rev-vdW-DF2 missed our pass mark (0.2 eV and 25%, with differences under 50% off and 85% right in sign). RPBE met it. Trends between faces are barely tested. No measured case had a halogen, a precursor or a large ligand, or was on Mo or a silicide.", "A random 162 steps were searched again on PET-MAD alone, about three times as hard and from another seed. In rev-vdW-DF2 its top was over 0.1 eV lower (about 14% of a typical barrier) in 24, and that much higher in 11. Only 10 of the lower ones were converged saddles that lead to the products, and those were at most 0.5 eV lower.", "As a test of the program alone, VASP made r²SCAN+rVV10 single points on the same structures for 1099 steps of smaller fragments without spin. Its barriers differed from our DFT code's by a mean 0.004 eV (0.6% of their mean size), and by at most 0.03."], "outcome": "On the lowest proposed path DFT found no saddle, and its start relaxed straight to the products. The top is no stationary point: DFT relaxed it with its reacting coordinates held where PET-MAD's path was highest, and with springs on any other bond within the adsorbate that was about to part. Its distances from the slab were held too, as a first relaxation slid away from that point or was otherwise unsound.", "rates": {"about": "By transition-state theory, at kT/h over the highest in free energy of the top and the two sides, with no tunnelling, diffusion or count of equivalent paths. Where two fragments meet, a constant is per site, and is to be multiplied by both coverages. The adsorbate's atoms vibrate harmonically on a rigid slab, with imaginary modes and those under 50 cm⁻¹ raised to that, which understates the entropy of what is loosely bound.", "°C": [200, 300, 400], "backward": {"rev-vdW-DF2_zero_point_change_to_the_top_eV": 0.0, "rev-vdW-DF2_prefactor_over_the_top_at_300_°C_per_s": "2.0e+12", "log10_rate_constant_per_s": {"rev-vdW-DF2": [-3.2, -0.5, 1.4], "r²SCAN+rVV10": [-5.2, -2.2, 0.0], "optB88-vdW": [-3.2, -0.5, 1.4], "RPBE": [-0.8, 1.5, 3.1], "range": [4.4, 3.7, 3.1], "range_without_RPBE": [2.0, 1.7, 1.4]}}}, "in_rev-vdW-DF2": {"apart": {"Br*": "Br to 3 Mo", "Si*": "Si to 7 Mo"}, "along_the_path": {"top": {"eV_against_the_top_on_the_structures_mesh": 0.0, "parting_Si1–Br2_Å": 2.3, "bonded": "Si to 7 Mo"}, "after": {"eV_against_the_top_on_the_structures_mesh": -1.55, "parting_Si1–Br2_Å": 4.85, "bonded": "Si to 7 Mo; Br to 3 Mo"}}, "at_the_top": {"bonds_to_the_slab_Å": {"Si1–Mo(s)": [2.54, 2.68, 2.71, 2.75, 2.94, 2.97, 2.99]}, "own_bonds_Å": {"Si1–Br2": 2.3}, "bader_charge_e": -0.57, "bader_charges_e": {"Si1": 0.06, "Br2": -0.64}, "work_function_eV": {"clean": 4.27, "with_it": 4.7}, "d_band_centre_of_the_bonded_atoms_when_clean_eV": -0.17, "largest_move_of_a_slab_atom_Å": 0.23, "wavenumbers_cm-1": "21i 14i 118 144 156 406", "structure_Å": "Si1 0.00 0.00 0.87; Br2 -0.13 0.01 3.17; Mo(s) -0.03 -0.02 -1.67; Mo(s) -2.51 0.46 -0.68; Mo(s) 0.80 -2.41 -0.67; Mo(s) 1.63 1.89 -0.67; Mo(s) -0.88 2.42 0.03; Mo(s) 2.50 -0.50 0.03; Mo(s) -1.73 -1.97 0.03"}}, "notes": ["SiBr* has no energy, as it relaxed to Br* + Si*."], "run_times": ["a search for a fragment's poses with the learned potential PET-MAD (86 atoms): 148 s on 16 vCPUs (Intel Xeon).", "a search for a step's saddles with the learned potential PET-MAD (86 atoms): 784 s on 16 vCPUs (AMD EPYC).", "rev-vdW-DF2 search for a saddle and its ends in our DFT code, with the learned potential PET-MAD choosing the steps (86 atoms): 718 s on 16 vCPUs (Intel Xeon).", "rev-vdW-DF2 relaxation of a slab in our DFT code (84 atoms): 71 s on 16 vCPUs (Intel Xeon).", "rev-vdW-DF2 single point on a slab in our DFT code, with a search for lower electronic states, 3 runs (84 to 86 atoms): 55 to 929 s each on 16 vCPUs (AMD EPYC, Intel Xeon).", "r²SCAN+rVV10 single point on a slab in our DFT code, with a search for lower electronic states, 2 runs (84 to 86 atoms): 180 to 183 s each on 16 vCPUs (AMD EPYC).", "optB88-vdW single point on a slab in our DFT code, with a search for lower electronic states, 2 runs (84 to 86 atoms): 69 to 81 s each on 16 vCPUs (AMD EPYC, Intel Xeon).", "RPBE single point on a slab in our DFT code, with a search for lower electronic states, 2 runs (84 to 86 atoms): 168 to 192 s each on 16 vCPUs (Intel Xeon).", "rev-vdW-DF2 relaxation of a held top in our DFT code, with the learned potential PET-MAD choosing the steps (86 atoms): 157 s on 16 vCPUs (AMD EPYC).", "rev-vdW-DF2 force constants of an adsorbate by finite differences in our DFT code (86 atoms): 387 s on 16 vCPUs (AMD EPYC)."]}